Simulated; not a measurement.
{"formula": "As2S3", "space_group": "P2_1/c", "property": "sound speeds, the Debye temperature, and rough estimates of the thermal conductivity", "method": {"name": "Christoffel's equation for sound, starting from the crystal as relaxed in RPBE", "program": "dft", "in_general": "The elastic constants, from strained cells in the ground state's own method, give the speeds and the Debye temperature. Cahill's model gives the conductivity of a glass, and Slack's formula a rough one for the crystal, with no scattering calculated and the anharmonicity guessed from Poisson's ratio. In our test on 51 measured crystals, with r²SCAN's elastic constants, Slack's was typically off by a factor of 2.6, either way. The ground state's own program gives the stresses. Our own scripts fit the elastic constants to them, and apply the published formulas."}, "caution": "Some of these results are doubtful; see the notes after them.", "structure": {"cell": {"a": 5.069, "b": 13.626, "c": 12.435, "beta": 114.06}, "sites": [["As", "4e", -0.1944, 0.3042, 0.1006], ["As", "4e", 0.1063, 0.1958, -0.0987], ["S", "4e", 0.283, 0.7333, 0.2491], ["S", "4e", -0.0943, 0.1583, 0.0321], ["S", "4e", 0.6567, 0.6583, 1.0303]], "relaxed_in": "RPBE", "starting_structure": "a measured one from the Crystallography Open Database"}, "values": {"longitudinal_sound_speed_of_a_polycrystal_in_km/s": null, "shear_sound_speed_of_a_polycrystal_in_km/s": null, "Debye_mean_of_the_sound_speeds_in_km/s": null, "highest_sound_speed_in_any_direction_in_km/s": null, "lowest_sound_speed_in_any_direction_in_km/s": null, "acoustic_impedance_of_a_polycrystal_in_MRayl": null, "Debye_temperature_from_the_elastic_constants_in_K": null, "least_lattice_thermal_conductivity_at_300_K_by_Cahill's_model_in_W/(m_K)": null, "lattice_thermal_conductivity_at_300_K_by_Slack's_formula_in_W/(m_K)": null}, "notes_on_the_results": {"notes": ["Sound, from the elastic constants by the DFT code's RPBE: there are no speeds to give.", "Elastic constants in GPa (atoms relaxed under strains of about 1%, x along a and y in the plane of a and b): C₁₁ = 9.6, C₁₂ = 0.1, C₁₃ = 7.6, C₂₂ = 1.7, C₂₃ = 0.4, C₃₃ = 28.5, C₄₄ = 0.1, C₅₅ = 8.9, C₆₆ = 0.2, C₁₅ = 0.0, C₂₅ = 0.0, C₃₅ = 0.0, C₄₆ = 0.0.", "Hill's mean would give a bulk modulus of 3.8 GPa and a shear modulus of 2.1 GPa. Those may be far off, and don't count as results, since the strain ε₆ costs too little to tell whether the crystal is mechanically stable."], "on_the_method": {"caveats": ["Its layers, chains or molecules are all but unbound in this functional, so its volume probably depends on where the relaxation stopped."]}}, "run_times": {"this_calculation": ["RPBE relaxation in a fixed cell for the elastic constants, 9 runs (20 atoms, 36 k-points): from 9 s (1 step) to 2.7 min (15 steps) on 16 vCPUs, summing to 9.6 min."]}}